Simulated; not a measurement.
{"fragment": "SiH3", "formula": "SiH3", "face": "ZrSi₂(021)", "about": "Part of a network of reactions for the thermal atomic layer deposition of ZrSi2 on itself. The slab was cut from the crystal at rev-vdW-DF2's lattice (a = 3.698, b = 14.789, c = 3.674 Å), and is 8.9 Å thick, with its lowest 56% of atoms held and Si outermost. In rev-vdW-DF2 it had the lowest surface energy, by only 2.8%, of 36 endings of 9 low-index faces that aren't polar, each in its smallest cell, at chemical potentials midway between those of the film's equilibria with its two neighbouring solids. In rev-vdW-DF2's tests of this slab with Cl, CO and an adatom, a finer k-mesh than the energies' moved an energy of adsorption by up to 0.02 eV (1.3%), a wider cell (where the site was the same) by 0.03 eV (2.3%), and more held layers by 0.10 eV (7.1%), where the percentages are of those energies' mean size. By rev-vdW-DF2's static energies this ending would take up more Si even at the film's Si-poor limit, so a lone fragment here binds to a face that would probably be partly covered.", "method": "Plane-wave PAW DFT. rev-vdW-DF2 made the structures and vibrations, from starts that learned potentials proposed, and r²SCAN+rVV10, optB88-vdW and RPBE are single points on those structures. optB88-vdW is close kin to rev-vdW-DF2, so their agreement shows little, and RPBE has no dispersion, so it binds large fragments too weakly. A star marks what is adsorbed. Each fragment is alone in its cell on a clean face, where a film that grows is crowded and rough. Energies are electronic, with no zero-point energy unless they say so. The slab is Zr18Si36, with its lowest 30 atoms held, in a cell of 0.92 nm² by 25 Å, with a dipole correction. Its k-mesh is 2×2 shifted for structures and 3×3 for energies, which are extrapolated from a Gaussian smearing of 0.2 eV. Each energy had a search for lower electronic states. rev-vdW-DF2's also tested for a magnet, and the other methods have spin only where it found one. Free molecules and solids were relaxed in rev-vdW-DF2 too, in cells and meshes of their own, and each method has one cutoff for them and the slab. Atoms count as bonded within 1.22 times the sum of their covalent radii plus 0.1 Å, and hollows of different stacking aren't told apart. Wavenumbers are with the slab held still, so by the reduced mass the stretch of a bond to one of its atoms is too low, by up to about half where that atom is much the lighter.", "search": "The learned potential PET-MAD relaxed 32 starts, which were made by docking it at random sites. It then tried 16 changes to the lowest. Another learned potential relaxed 96 more starts. DFT relaxed 3 of the proposed structures.", "known_errors": ["Against 9 binding energies of H, O and small molecules on Ru, Rh and Ir, derived from measurements, the mean absolute error was 0.33 eV (29% of the mean size) in rev-vdW-DF2, 0.49 (43%) in r²SCAN+rVV10, 0.33 (29%) in optB88-vdW and 0.29 (25%) in RPBE. In rev-vdW-DF2, all of them were too strong. RPBE's error is mostly that of NH₃ and two alkanes, which it binds too weakly or not at all. In rev-vdW-DF2, 7 differences between them of over 0.2 eV (0.61 on average) were 25% off, and 100% had the right sign. So rev-vdW-DF2 missed our pass mark (0.2 eV and 25%, with differences under 50% off and 85% right in sign). Trends between faces are barely tested. No measured case had a halogen, a precursor or a large ligand, or was on Mo or a compound.", "A random 75 early fragments were searched again, about three times as hard and from another seed. In rev-vdW-DF2 that found a state over 0.1 eV lower (3% of a mean formation energy) in 6 of them, by at most 0.8 eV. The larger ones among them had had about 50 to 65 starts on PET-MAD, where later ones have 112."], "formation_energy_eV": {"reaction": "SiH4(g) → SiH3* + 0.5 H2(g)", "rev-vdW-DF2": -1.14, "r²SCAN+rVV10": -1.24, "optB88-vdW": -1.09, "RPBE": -0.65, "range": "0.59 eV, 57% of their mean size (0.15 eV without RPBE)", "signs": "agree"}, "in_rev-vdW-DF2": {"bonded": "Si to 1 Si and 1 Zr; H to 1 Zr", "bonds_to_the_slab_Å": {"Si1–Si(s)": [2.32], "Si1–Zr(s)": [3.0], "H3–Zr(s)": [2.16]}, "own_bonds_Å": {"Si1–H2": 1.49, "Si1–H3": 1.56, "Si1–H4": 1.49}, "bader_charge_e": -0.16, "bader_charges_e": {"Si1": 1.77, "H2": -0.63, "H3": -0.67, "H4": -0.63}, "work_function_eV": {"clean": 4.95, "with_it": 4.66}, "d_band_centre_of_the_bonded_atoms_when_clean_eV": 1.3, "largest_move_of_a_slab_atom_Å": 0.19, "wavenumbers_cm-1": "87 160 285 299 450 562 795 871 1084 1767 2151 2169", "poses_and_their_eV_above_it_on_the_structures_mesh": [["Si to 1 Si and 1 Zr; H to 1 Zr", 0.0], ["Si to 1 Si and 1 Zr; H to 1 Zr", 0.31], ["Si to 1 Si and 2 Zr; H to 1 Zr (×2)", 0.39]], "structure_Å": "Si1 0.00 0.00 1.46; H2 0.82 0.94 2.28; H3 -1.26 0.85 1.09; H4 -0.56 -1.11 2.28; Zr(s) -1.34 0.90 -1.06; Si(s) 0.99 -0.66 -0.54"}, "run_times": ["a search for a fragment's poses with the learned potential PET-MAD (58 atoms): 72 s on 16 vCPUs (AMD EPYC).", "relaxations with a learned potential, and not DFT (58 atoms): 10 s on one shared H100.", "rev-vdW-DF2 relaxation of a slab, 4 runs (54 to 58 atoms): 18 to 63 s each on 16 vCPUs (AMD EPYC).", "rev-vdW-DF2 single point on a slab, with a search for lower electronic states, 3 runs (54 to 58 atoms): 11 to 253 s each on 16 vCPUs (AMD EPYC, Intel Xeon).", "r²SCAN+rVV10 single point on a slab, with a search for lower electronic states, 2 runs (54 to 58 atoms): 48 to 105 s each on 16 vCPUs (AMD EPYC, Intel Xeon).", "optB88-vdW single point on a slab, with a search for lower electronic states, 2 runs (54 to 58 atoms): 32 to 50 s each on 16 vCPUs (Intel Xeon).", "RPBE single point on a slab, with a search for lower electronic states, 2 runs (54 to 58 atoms): 16 to 52 s each on 16 vCPUs (AMD EPYC, Intel Xeon).", "rev-vdW-DF2 force constants of an adsorbate by finite differences in the DFT code (58 atoms): 137 s on 16 vCPUs (AMD EPYC)."]}